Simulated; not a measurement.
{"formula": "Cs2Sc2ZrTe6", "space_group": "C2/m", "property": "refractive index and optical absorption", "method": {"name": "r²SCAN+rVV10 by independent particles, moved to HSE06's gap, without excitons, local fields, phonons or spin–orbit coupling", "program": "dft", "known_error": "In our tests on 54 crystals with direct gaps over 1.2 eV, it missed the refractive index measured below the gap by 3% on average, while Abbe numbers were about a quarter too high, and absorption near the edge was often only half the measured."}, "notes": ["If p, d or f levels of Te form a band edge, spin–orbit coupling mixes them, which can brighten a weak or forbidden transition, though not one that parity forbids, and can shrink the spread between polarisations.", "The onsets share the error of HSE06's gap. In our tests on 150 semiconductors to which it gave 1 to 4 eV, HSE06 missed the measured gap by 0.3 eV on average, and was up to about 1 eV too narrow in ionic ones.", "The remaining notes are on the crystal's structure and ground state.", "Without spin–orbit coupling, a narrow gap in r²SCAN+rVV10 of a compound of Sb, Te, Hg or Tl can be too wide as well as too narrow.", "With spin–orbit coupling a gap in r²SCAN+rVV10 is usually too narrow, so it needn't be nearer the real one than the gap without."], "caution": "Some of these results are doubtful; see the notes after them.", "structure": {"cell": {"a": 7.243, "b": 12.564, "c": 9.372, "beta": 105.09}, "sites": [["Cs", "4g", 0, 0.1664, 0], ["Sc", "4h", 0, 0.332, 0.5], ["Zr", "2c", 0, 0, 0.5], ["Te", "4i", 0.2735, 0, 0.3172], ["Te", "8j", 0.2297, 0.1641, 0.6839]], "relaxed_in": "r²SCAN+rVV10", "starting_structure": "a calculated one from the Alexandria database"}, "values": {"refractive_index_at_long_wavelengths": 2.82, "electronic_permittivity": 7.97, "refractive_index_at_589_nm": 3.36, "refractive_index_at_589_nm_by_polarisation": {"perpendicular to the ab plane": 2.98, "along b": 3.53, "along a": 3.6}, "birefringence_at_long_wavelengths": 0.435, "birefringence_at_589_nm": 0.614, "abbe_number": null, "onset_of_direct_absorption_at_1_per_μm_eV": 1.58, "onset_above_band_gap_eV": 0.56, "onset_of_direct_absorption_at_10_per_μm_eV": 1.67, "direct_absorption_at_589_nm_per_μm": 16, "efficiency_of_an_ideal_solar_cell_0.5_μm_thick_by_direct_absorption_percent": 17.4}, "ground_state": {"method": "r²SCAN+rVV10", "program": "dft", "energy_above_hull_meV_per_atom": 0, "magnetic_order": "none"}, "notes_on_the_results": {"notes": ["Every transition is moved up by 0.41 eV, which makes the least direct gap 1.53 eV, as in HSE06. The band gap in HSE06 is 1.02 eV, and without phonons nothing is absorbed between the two.", "The transition across r²SCAN+rVV10's least direct gap, at Γ, is weak: its Kane energy 2|p|²/m is 0.57 eV, as a mean over polarisations. That is summed over the 2 transitions within about 0.03 eV of the lowest. The first transition at that point whose mean Kane energy is 1 eV or more lies 0.08 eV higher.", "Some polarisation reaches 1 per μm at 1.56 eV, and at 2.17 eV all of them do, a spread of 0.61 eV. The first polarisation lies along b and the last perpendicular to the ab plane, 90° apart.", "Up to 9 eV, the mean ε₂, smoothed by 0.1 eV, has peaks of 10 at 2.5 eV, 8.3 at 4.3 eV and 6.1 at 7.0 eV.", "Light of 589 nm lies above the direct gap, so the index there is the real part of a complex one, which we haven't tested and which can change fast with the wavelength. The mean index doesn't rise from 656 nm to 486, where it is 3.29 and 2.77, so it has no Abbe number.", "Sunlight (AM1.5G) offers 47.2 mA/cm² above the band gap of 1.02 eV, of which a film 500 nm thick on a mirror, with no reflection at its front, absorbs 26.5 by direct transitions. With only the radiative loss of a perfect absorber with that gap, a film's efficiency would be 17.4%. With so indirect a gap a real film also absorbs with a phonon's help, as silicon does, and could be far more efficient.", "Spin–orbit coupling, which is left out, narrows the least direct gap by 0.34 eV, and may move the onsets by as much. A solar cell's efficiency could be far from this one."]}, "run_times": {"this_property": ["HSE06 single point with band energies (11 atoms, 45 k-points, bands at 6 k-points): 47 s on 32 vCPUs (Intel Xeon).", "r²SCAN+rVV10 single point with independent-particle optics (11 atoms, 80 k-points, 159 bands, k·p interpolation between the k-points): 4.3 min on 4 vCPUs (Intel Xeon).", "r²SCAN+rVV10 single point with independent-particle optics (11 atoms, 80 k-points, 1 k-point for the optics, 35 empty bands): 15 s on 16 vCPUs (AMD EPYC).", "Together these used 46 vCPU-minutes."]}}